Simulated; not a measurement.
{"formula": "LaAgZnF6", "space_group": "P4_2nm", "property": "lattice thermal conductivity", "of": {"temperature_K": 300}, "method": {"name": "harmonic phonons by finite displacements in r²SCAN", "program": "Our DFT code for the forces and phonopy 4.13 for the interpolation, with our own scripts for the force constants and sums", "known_error": "In our tests of r²SCAN, 11 of 136 crystals with a measured structure had an imaginary mode, and in 7 crystals whose lowest mode was at 20i to 73i cm⁻¹, VASP's lay within 9 cm⁻¹ of it."}, "notes": ["The remaining notes are on the crystal's structure and ground state.", "r²SCAN puts Cu's and Ag's filled d levels too high, so such a compound's gap is typically 1 to 2 eV too narrow, and can close."], "caution": "Some of these results are doubtful; see the notes after them.", "values": {"conductivity_W_per_m_K": null}, "structure": {"cell": {"a": 5.246, "c": 10.471}, "sites": [["Ag", "2a", 0, 0, 0], ["La", "2a", 0, 0, 0.3271], ["Zn", "2a", 0, 0, 0.6643], ["F", "4c", 0.1789, 0.1789, 0.5143], ["F", "4c", 0.188, 0.188, 0.806], ["F", "4c", 0.2288, 0.2288, 0.1738]], "relaxed_in": "r²SCAN", "starting_structure": "a calculated one from the Alexandria database"}, "ground_state": {"method": "r²SCAN", "program": "our DFT code", "energy_above_hull_meV_per_atom": 128, "magnetic_order": "none"}, "notes_on_the_results": {"notes": ["No conductivity was calculated, since the Boltzmann equation needs every phonon to be real.", "There are imaginary modes at 4 of the 6 wavevectors that were calculated. The lowest calculated mode is 39i cm⁻¹ at M. It has 38% of its kinetic energy on F, 36% on La and 26% on Ag, and moves the atoms mostly perpendicular to c. F moves furthest. So the crystal would distort at 0 K, unless zero-point motion prevents it. Heat can make such a structure stable, which harmonic phonons can't show."]}, "run_times": {"this_property": ["Our DFT code, r²SCAN single point (18 atoms, 64 k-points): 40 s on 4 vCPUs (Intel Xeon).", "Our DFT code, r²SCAN single point, 73 runs: from 7 s (18 atoms, 64 k-points) to 70 s (36 atoms, 32 k-points) on 16 vCPUs, summing to 38 min.", "Our DFT code, r²SCAN DFPT permittivity and Born charges with their ground state (18 atoms, 36 k-points, further k-points of its own for the field's response): 32 s on 16 vCPUs (Intel Xeon).", "phonopy, phonon spectrum and thermal properties from given force constants (18 atoms): 4 s on 4 vCPUs (AMD EPYC).", "phonopy, phonon density of states from given force constants (18 atoms): 2 s on 4 vCPUs (AMD EPYC).", "Together these used 10 vCPU-hours."]}}